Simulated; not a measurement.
{"formula": "LiRuF5", "space_group": "C2/c", "property": "effective masses", "method": {"name": "r²SCAN without spin–orbit coupling or phonons, as the bare bands' conductivity masses, averaged over each edge's carriers at 300 K", "program": "The DFT code and BoltzTraP2 26.3.1"}, "notes": ["A carrier's mass is the harmonic mean over directions.", "The distance to the next band is the least at one k-point, among the states within 0.1 eV of the edge.", "The moments are held in their order, which a real crystal may have lost at 300 K. Another order, even of nearly the same energy, can halve or double a heavy mass.", "Values are capped at 50 mₑ. A heavier mass is only rough, and the interpolation's noise can make it far too light.", "Coordinates of k are in the reciprocal axes of the conventional cell.", "The remaining notes are on the crystal's structure and ground state.", "r²SCAN can choose the wrong magnetic order, or give one to a crystal that really has none."], "caution": "Some of these results are doubtful; see the notes after them.", "values": {"electron_mass_mₑ": 36, "electron_masses_by_direction_mₑ": {"along c": 12, "normal to the bc plane": "over 50", "along b": "over 50"}, "electron_density_of_states_mass_mₑ": 28, "effective_density_of_conduction_states_at_300_K_per_cm3": 3.8e+21, "conduction_bottom_at": "zone-boundary point k = (0.5, 0.5, −0.5)", "distance_to_the_next_conduction_band_of_its_spin_eV": 0.25, "hole_mass_mₑ": 8.7, "hole_masses_by_direction_mₑ": {"along c": 3.2, "along b": 34, "normal to the bc plane": "over 50"}, "hole_density_of_states_mass_mₑ": 18, "effective_density_of_valence_states_at_300_K_per_cm3": 1.9e+21, "valence_top_at": "zone-boundary point k = (0.5, 0.5, −0.5)", "distance_to_the_next_valence_band_of_its_spin_eV": 0.67}, "structure": {"cell": {"a": 8.319, "b": 6.483, "c": 7.441, "beta": 116.84}, "sites": [["Li", "4e", 0, 0.4691, 0.25], ["Ru", "4a", 0, 0, 0], ["F", "4e", 0, 0.8958, 0.25], ["F", "8f", 0.0331, 0.288, 0.4593], ["F", "8f", 0.2518, 0.4578, 0.8623]], "relaxed_in": "r²SCAN", "starting_structure": "a calculated one from the Alexandria database"}, "ground_state": {"method": "r²SCAN", "program": "dft", "energy_above_hull_meV_per_atom": 22, "magnetic_order": "antiferromagnetic"}, "notes_on_the_results": {"notes": ["The conduction band comes within 0.02 eV of its bottom at the zone-boundary point k = (0.5, 0.5, −0.5) too.", "Electrons, whose edge lies at the zone-boundary point k = (0.5, 0.5, −0.5): 12.5 mₑ along c, 510 normal to the bc plane and 1200 along b, with a harmonic mean of 36.2. Their band comes within 0.02 eV of that edge at the zone-boundary point k = (0.5, 0.5, −0.5), where the gap counts as direct. Their density-of-states mass, with all bands and valleys, is 28.3 mₑ. At the edge's own wavevector, the next band of its spin lies 0.42 eV higher. Among the states within 0.1 eV of the edge, that vertical distance falls to about 0.25 eV.", "Holes, whose edge lies at the zone-boundary point k = (0.5, 0.5, −0.5): 3.17 mₑ along c, 33.6 along b and 1200 normal to the bc plane, with a harmonic mean of 8.67. Their density-of-states mass, with all bands and valleys, is 18.0 mₑ. At the edge's own wavevector, the next band of its spin lies 0.74 eV lower. Among the states within 0.1 eV of the edge, that vertical distance falls to about 0.67 eV.", "The gap of these bands, 0.84 eV, is well under HSE06's, 2.69, so their edges may be other states than the real ones, or have other shapes.", "The remaining notes are on the crystal's structure and ground state.", "Without a U, the gap in r²SCAN of a compound with moments on an open d shell can be several times too narrow.", "The ground state leaves out spin–orbit coupling, which is strong on Ru, and can change or remove the moments, and with them the order and any gap."], "on_the_method": {"known_error": "We have no test on magnets or on bands as narrow as its electrons' and holes', whose masses depend strongly on the functional, and whose real carriers often hop as small polarons."}}, "run_times": {"this_property": ["r²SCAN single point with band energies, 4 runs (14 atoms, 245 k-points, spin-polarised): from 18 s to 2.1 min (both of those: bands at 320 k-points) on 16 vCPUs, summing to 3.4 min.", "BoltzTraP2, band interpolation and Boltzmann transport (14 atoms, 6 bands, 420 irreducible k-points): 7 s on 4 vCPUs (AMD EPYC).", "Together these used 54 vCPU-minutes."]}}